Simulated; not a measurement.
{"what": "The least recoil energy that knocks In off a surface, as in sputtering and in the ion step of plasma atomic layer etching", "surface": "bare InAs(110)", "kick": "It's given to the In atom, along the outward normal.", "series": "Other records change the material, its ending, the modifier, its coverage, the kicked atoms or the angle.", "method": "Born–Oppenheimer molecular dynamics in plane-wave PAW DFT, with r²SCAN in VASP, a cutoff of 400 eV and no dipole correction. It has a shifted 2×2 mesh, Gaussian smearing of 0.08 eV, whose free energy it follows, and the PAW files As and In_d.", "search": "The kicked atoms are given one common velocity, and the rest start still, at 0 K. Velocity Verlet moves them on VASP's forces, with no thermostat and a time step that keeps each move under about 0.1 Å. As bonds stretch, the electrons are solved again from spin-polarised starts, and a lower state is taken. A trial near the threshold then goes back to about where that state became the lower. The energy that it still gains is added to the outward motion of the kicked atoms and their ligands. A trial ends once the leading atom has turned back, or has come clear, with whatever it carries, by 2.5 Å more than the covalent radii's sum and at least 4 Å, or by 0.8 Å less once it's over the whole slab and pulled by under 0.2 eV/Å. One that does neither in 1.6 ps or 700 steps, or that nears the slab's next image, counts as not leaving. One that is clear counts as leaving if it has energy to spare. That is its kinetic energy along the normal, less the binding that remains and the numerical drift of the total energy, of which a hot molecule, or one with atoms that weren't kicked, is charged only its rise's share. The binding comes from the slab and the fragment calculated apart, each neutral and as it stands. Kicks are tried until one that takes it off and one that doesn't lie within 6%. That assumes that a stronger kick never does less, which can fail where the atom runs into others or can take them with it. Where that seemed likely, a weaker kick was tried too.", "limits": "This is one site and one direction, and counts only the first flight. What leaves is taken to be neutral, and the electrons stay in their lowest state that was found. Their total spin is free to change, which a real flight may be too quick for, and would then cost more. There are no vibrations, which would spread the threshold, and no spin–orbit coupling, which would lower it for a heavy open-shell atom. It isn't the ion energy at which sputtering begins, since an ion passes on only part of its energy, and that has to be turned outwards.", "check_against_measurements": "Three thresholds in r²SCAN were checked against electron-beam damage. A threshold's largest part is the energy to free an atom, which was checked by 24 elements' cohesive energies, without zero-point or spin–orbit terms. In r²SCAN those are a mean of 0.36 eV (6%) off, and the differences between elements 0.51 eV (25%), of which 94% have the right sign. The three thresholds meet the marks that were set beforehand, and those differences miss theirs, of 20%. Neither check has a surface of this sort, so it's unchecked.", "slab": "In₃₀As₃₀, over 157 Å². The slab was cut from the bulk crystal, with 5 atomic layers and a bare, relaxed back. The lowest 2 are held. Its lattice is r²SCAN+rVV10's, from our DFT code. Its free atoms were relaxed in r²SCAN in VASP, to a largest force of 0.03 eV/Å.", "threshold_in_r²SCAN": {"eV": 6.19, "between_eV": [6.152, 6.49], "found": "where the spare energy vanishes, by interpolation", "the_In_leaves_just_above_it_as": "In", "ratio_to_the_frozen_removal_energy": 1.13}, "the_kicked_atoms": {"about": "In r²SCAN, before the kick. Bonds are judged by distance, up to 1.25 times the covalent radii's sum, but none is counted between a compound's cations, and only one for an H on a non-metal. Bader's charges scatter by about 0.1 e between like atoms.", "kicked_mass_Da": 114.8, "depth_of_the_In_under_the_highest_atom_Å": 0.72, "bonds_to_the_rest_Å": {"In–As": [2.61, 2.61, 2.61]}, "Bader_charges_e": {"the_kicked_In": 0.71, "mean_of_the_atoms_that_hold_it": {"As": -0.71}}, "the_slab's_gap_on_these_k_points_eV": 1.71}, "frozen_removal_energy": {"about": "The energy to take the kicked atoms far away with every atom frozen, theirs and the slab's, as single points on the r²SCAN structure. The slab and the free atoms are each neutral, and each the lowest that a few starting spins led to. The other methods start from r²SCAN's electronic states, and only rVV10 has long-range dispersion. Nothing relaxes, so it's more than a desorption energy.", "eV": {"r²SCAN": 5.5, "r²SCAN+rVV10": 5.73, "PBEsol": 5.81, "RPBE": 4.61, "HSE06": 5.46}, "the_methods": "agree that it costs energy", "spread_eV": 1.2, "spread_%_of_r²SCAN's": 21.8, "moments_in_r²SCAN_μB": {"free In": 1, "the slab that is left": 1.0}}, "trials_in_r²SCAN": [{"kick_eV": 6.152, "outcome": "In comes clear, but would fall back", "after_fs": 266, "steps_calculated": 63, "highest_rise_Å": 5.31, "kinetic_energy_along_the_normal_eV": 0.87, "binding_that_remains_eV": 0.85, "spare_eV": -0.04, "gained_by_changes_of_spin_state_eV": 0.01, "drift_of_the_total_energy_%_of_the_kick": 1.0}, {"kick_eV": 6.49, "outcome": "In leaves", "after_fs": 246, "steps_calculated": 67, "highest_rise_Å": 5.34, "kinetic_energy_along_the_normal_eV": 1.24, "binding_that_remains_eV": 0.84, "spare_eV": 0.33, "gained_by_changes_of_spin_state_eV": 0.05, "drift_of_the_total_energy_%_of_the_kick": 1.0}, {"kick_eV": 7.999, "outcome": "In leaves", "after_fs": 187, "steps_calculated": 65, "highest_rise_Å": 5.2, "kinetic_energy_along_the_normal_eV": 2.88, "binding_that_remains_eV": 0.88, "spare_eV": 1.95, "gained_by_changes_of_spin_state_eV": 0.02, "drift_of_the_total_energy_%_of_the_kick": 0.7}], "the_slowest_flight_that_left": {"about": "In r²SCAN, after the kick of 6.49 eV. The rise, the kinetic energy and the pull are along the normal, for the centre of mass of the kicked atoms with any ligands that hung on them, less any that have broken away. Their moment is that within the PAW spheres, which hold only part of it.", "columns": ["fs", "rise_Å", "kinetic_energy_eV", "the_cell's_potential_energy_eV", "pull_back_eV_per_Å", "moment_μB"], "rows": [[16.28, 0.53, 5.95, 0.52, 1.73, 0.0], [33.99, 1.06, 4.9, 1.44, 2.1, 0.0], [50.29, 1.51, 4.0, 2.19, 1.73, 0.0], [71.73, 2.04, 3.55, 2.58, 0.54, 0.09], [94.18, 2.58, 3.25, 2.92, 0.62, 0.04], [113.84, 3.03, 2.89, 3.3, 0.89, 0.02], [139.29, 3.56, 2.4, 3.81, 0.91, 0.01], [162.51, 4.01, 2.01, 4.25, 0.84, 0.0], [193.27, 4.54, 1.6, 4.69, 0.73, 0.0], [227.64, 5.08, 1.31, 4.91, 0.34, 0.08]], "hardest_pull_eV_per_Å": 2.11, "at_a_rise_of_Å": 1.15, "as_In_comes_clear": {"angle_from_the_normal_deg": 6, "kinetic_energy_of_its_sideways_motion_eV": 0.02, "kinetic_energy_of_the_slab_eV": 0.39, "largest_move_of_an_atom_of_the_slab_Å": 0.8}}, "least_energy_of_a_particle_that_could_give_the_kick": {"about": "By the kinematics of one elastic head-on collision, from the r²SCAN threshold. They hold only for one direct hit from behind the atom, as by an electron that has crossed a thin foil, and aren't thresholds for a plasma's ions.", "an_ion_eV": {"He": 47.5, "Ne": 12.2, "Ar": 8.08, "Kr": 6.34, "Xe": 6.22}, "an_electron_keV": 258.0}, "tests_of_the_method": {"The frozen removal energy in r²SCAN on a Γ-centred 3×3 mesh": {"eV": 5.49, "difference_eV": -0.01, "difference_%": -0.1}}, "structure": {"about": "In Å, with atoms counted from 0.", "cell": [[12.903, 0.0, 0.0], [0.0, 12.165, 0.0], [0.0, 0.0, 23.1]], "symbols": ["In", "In", "In", "In", "In", "In", "As", "As", "As", "As", "As", "As", "In", "In", "In", "In", "In", "In", "As", "As", "As", "As", "As", "As", "In", "In", "In", "In", "In", "In", "As", "As", "As", "As", "As", "As", "In", "In", "In", "In", "In", "In", "As", "As", "As", "As", "As", "As", "In", "In", "In", "In", "In", "In", "As", "As", "As", "As", "As", "As"], "positions": [[8.601, 0.43, 2.723], [8.602, 6.512, 2.723], [0.0, 0.429, 2.724], [0.0, 6.512, 2.722], [4.301, 0.43, 2.723], [4.301, 6.512, 2.723], [10.752, 1.718, 2.001], [10.752, 7.801, 2.0], [2.15, 1.718, 2.001], [2.15, 7.801, 2.0], [6.451, 1.719, 2.0], [6.451, 7.801, 2.0], [10.753, 3.001, 4.326], [10.752, 9.083, 4.326], [2.15, 3.001, 4.326], [2.151, 9.083, 4.326], [6.451, 3.0, 4.326], [6.451, 9.083, 4.326], [0.0, 4.536, 4.421], [0.0, 10.617, 4.421], [4.301, 4.535, 4.42], [4.301, 10.618, 4.421], [8.602, 4.535, 4.42], [8.602, 10.618, 4.421], [12.902, 6.076, 6.571], [0.002, 12.159, 6.572], [4.294, 6.078, 6.572], [4.294, 12.165, 6.57], [8.606, 6.078, 6.573], [8.612, 12.162, 6.572], [2.147, 7.634, 6.573], [2.147, 1.556, 6.577], [6.45, 7.628, 6.571], [6.453, 1.546, 6.571], [10.754, 7.634, 6.574], [10.758, 1.555, 6.576], [2.155, 9.088, 8.818], [2.154, 3.008, 8.823], [6.449, 9.078, 8.819], [6.448, 2.993, 8.82], [10.741, 9.087, 8.821], [10.738, 3.005, 8.823], [4.304, 10.625, 8.722], [4.305, 4.543, 8.728], [8.594, 10.624, 8.725], [8.591, 4.542, 8.728], [-0.003, 10.618, 8.725], [12.898, 4.536, 8.725], [4.293, 0.427, 10.438], [4.294, 6.513, 10.439], [8.605, 0.426, 10.441], [8.605, 6.511, 10.443], [12.901, 0.429, 10.425], [12.901, 6.512, 10.425], [6.448, 1.716, 11.159], [6.45, 7.803, 11.159], [10.752, 1.722, 11.158], [10.753, 7.806, 11.157], [2.147, 1.723, 11.157], [2.146, 7.807, 11.153]], "held_atoms": [0, 1, 2, 3, 4, 5, 6, 7, 8, 9, 10, 11, 12, 13, 14, 15, 16, 17, 18, 19, 20, 21, 22, 23], "kicked_atoms": [48], "direction_of_the_kick": [0, 0, 1], "moves_of_over_0.2_Å_by_the_end_of_the_trial_at_6.49_eV": {"In 27": [0.02, -0.25, 0.26], "In 36": [0.28, 0.21, 0.1], "In 38": [-0.3, 0.22, 0.08], "As 42": [0.0, 0.48, 0.64], "In 48": [0.03, -0.05, 5.34], "As 54": [-0.02, -0.24, 0.04], "As 58": [0.02, -0.24, 0.04]}}, "run_times": ["r²SCAN relaxation in VASP (60 atoms): 1,490 s on 32 vCPUs (Intel Xeon).", "single point in VASP (r²SCAN), 7 runs (59 to 60 atoms): 167 to 1,262 s each on 32 vCPUs (AMD EPYC, Intel Xeon).", "single points of a free atom or molecule in VASP, in several spin states (r²SCAN) (1 atoms): 41 s on 16 vCPUs (Intel Xeon).", "a leg of a r²SCAN trajectory in VASP, 12 runs (60 atoms): 1,493 to 6,718 s each on 32 vCPUs (AMD EPYC, Intel Xeon).", "single points in VASP (r²SCAN, r²SCAN+rVV10, PBEsol, RPBE), 2 runs (59 to 60 atoms): 217 to 841 s each on 32 vCPUs (AMD EPYC, Intel Xeon).", "single points of a free atom or molecule in VASP, in several spin states (r²SCAN, r²SCAN+rVV10, PBEsol, RPBE) (1 atoms): 55 s on 16 vCPUs (AMD EPYC).", "r²SCAN single point in VASP, with Bader's charges by critic2 (60 atoms): 303 s on 32 vCPUs (Intel Xeon).", "single points in VASP (r²SCAN, HSE06), 2 runs (59 to 60 atoms): 3,653 to 5,714 s each on 32 vCPUs (AMD EPYC, Intel Xeon).", "single points of a free atom or molecule in VASP, in several spin states (r²SCAN, HSE06) (1 atoms): 49 s on 16 vCPUs (Intel Xeon)."]}